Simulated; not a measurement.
{"material": "amorphous SiO₂/largely crystalline HfO₂ with an oxide layer of 50% P and 50% W", "family": "dipole layers between amorphous silica and largely crystalline hafnia", "design": {"dopant": "W", "codopant": "P", "share": 50}, "added_cations_1e14_per_cm2": {"P": 3.63, "W": 3.63}, "method": "Learned potentials made this structure. NEP89 quenched the two films, and PET-MAD relaxed them, and then, with every mass set to 25 u, melted the middle of the stack at 5000 K, held it at 3200 K for 4.5 ps, cooled it to 1400 K in 9 ps and then to 100 K, and relaxed it. r²SCAN at 500 eV (PAW, Γ point, dipole correction) then relaxed it for up to 12 steps, towards 0.12 eV/Å. Atoms tagged 0 stayed where the potentials put them, and those tagged 2 moved as one body. The undoped stacks' and crystalline oxides' values were calculated beforehand in the DFT code, with the same PAW files. A threshold shift is the vacuum step of a blank, which is the same stack with a layer of HfO₂, less this stack's. In trials with P alone, no chain of bonds joined the silica to the hafnia in 3 of 16 cells. The shift of such a cell is that of two separate faces with the oxide between them, and not of a bonded gate stack.", "check_against_measurements": "This method missed its check: for six elements, differences between mean shifts were 0.32 V off, where 0.25 was allowed and predicting no change gives 0.44. That supports a large change's direction, and not its size. The other quantities are unchecked. No measured shift was compared for P. No measured shift was compared for W.", "limits": "There is no silicon channel, gate metal or fixed charge, and the layer was put at the interface by hand. The potentials have no explicit long-range electrostatics. PET-MAD's energies favour large dipoles more than r²SCAN's do, so it probably exaggerates differences between layers. The slab's free faces can set its gap. The melt's height is fixed by an assumed volume for each oxide, which the added thickness mostly repeats.", "note": "This is one small glass. Its step scatters from glass to glass by 0.6 to 1.2 V, depending on the layer, so only the mean of many is a prediction. A state's shares are as the DFT code divides it among the atoms, and another division would give other shares.", "zero_of_the_shifts": "The blank only adds HfO₂ to HfO₂, which should shift nothing, yet its vacuum step lies 0.26 ± 0.05 V from that of the stack with no layer, for an unknown cause. So the zero of these shifts is unsure by about that much, and those from the blank were mostly more negative than the measured ones.", "threshold_shift_of_all_cells_V": {"mean": -0.335, "standard_error": 0.097, "cells": 124, "mean_from_the_stack_with_no_layer": -0.058}, "r2SCAN": {"vacuum_step_hafnia_less_silica_eV": -0.874, "slab_gap_eV": 2.233, "highest_filled_state_shares": {"Si": 0.0, "O": 0.95, "Hf": 0.04, "P": 0.0, "W": 0.0}, "lowest_empty_state_shares": {"Si": 0.0, "O": 0.4, "Hf": 0.04, "P": 0.01, "W": 0.56}, "threshold_shift_V": -1.147, "largest_force_left_eV_per_angstrom": 0.663, "dopants": {"P": {"effective_coordination_number": 3.84, "oxygen_bond_angstrom": 1.532, "share_of_its_oxygens_on_Si": 0.13, "share_of_its_oxygens_on_Hf": 0.6}, "W": {"effective_coordination_number": 4.58, "oxygen_bond_angstrom": 1.837, "share_of_its_oxygens_on_Si": 0.11, "share_of_its_oxygens_on_Hf": 0.56}}, "Si_O_Si_bridges": 46, "oxygens_on_one_Si": 5, "O_O_bonds": 0}, "structure_from_the_learned_potentials": {"cell_angstrom": [10.5, 10.5, 30.0], "elements": "Si O O Si O O Si O O O O O O O O O O O Si Si O Si O O O O Si Si O O Si O O Si Si O Si O Si Si O O O O Si Si O O O O O O O Si Si O O O Si Si Si O O Si O O O Si O O O Si O Hf Hf O Hf O O O Hf O O Hf O O O O O O Hf Hf Hf O O O O Hf O Hf Hf O O Hf Hf O O Hf O Hf Hf O Hf O Hf O Hf O O O O O Hf O O Hf O O O Hf O O O O O O O O O O O Hf O Hf O P P O O O W O O O W O O O O O W O O O O O W O P O O P O O", "tags": "110110010111001001101111011001000100010100000111100100100011011010001010111222122112212221121211222211121221122221121111221122121121211221221112111111111111111111111111111111", "positions_angstrom": [[2.932, 10.055, 10.793], [3.207, 6.528, 9.607], [6.627, 9.704, 5.145], [7.905, 9.975, 11.381], [6.985, 6.322, 12.029], [6.718, 4.893, 7.339], [4.509, 2.993, 8.052], [5.901, 2.884, 8.857], [7.6, 8.615, 7.437], [9.156, 0.495, 11.518], [4.789, 5.213, 11.033], [8.256, 8.628, 12.236], [5.556, 5.339, 5.002], [1.045, 4.351, 5.662], [4.209, 10.227, 9.742], [8.348, 3.036, 8.002], [1.243, 9.675, 5.276], [7.212, 4.766, 9.957], [9.816, 6.351, 10.028], [0.204, 8.68, 6.052], [2.168, 9.021, 9.82], [5.236, 9.829, 12.816], [1.72, 0.577, 11.296], [0.282, 7.62, 9.981], [4.457, 6.346, 7.121], [6.466, 0.028, 11.964], [3.18, 5.421, 10.799], [7.862, 9.688, 6.222], [9.864, 2.401, 5.965], [10.279, 4.96, 9.363], [4.021, 10.445, 8.162], [7.293, 3.114, 5.554], [2.915, 6.08, 5.029], [0.765, 3.673, 9.547], [3.371, 5.82, 8.184], [4.822, 3.277, 6.472], [7.117, 3.914, 8.583], [7.654, 9.436, 9.86], [1.555, 5.878, 5.918], [6.242, 5.9, 10.646], [3.652, 4.265, 8.602], [3.831, 10.454, 5.041], [1.917, 5.953, 7.499], [3.85, 1.557, 8.251], [6.113, 4.17, 6.0], [0.125, 0.904, 10.847], [6.148, 7.219, 9.624], [0.648, 7.5, 13.731], [3.794, 9.639, 12.088], [1.891, 1.73, 5.894], [5.171, 9.845, 7.18], [2.037, 4.25, 10.479], [8.015, 0.734, 6.71], [0.844, 2.901, 6.399], [7.216, 7.623, 12.956], [9.223, 9.119, 5.544], [2.683, 10.059, 7.326], [0.941, 3.118, 8.012], [0.68, 8.994, 9.215], [7.437, 8.087, 8.988], [2.395, 0.167, 5.839], [2.519, 6.142, 12.122], [5.792, 8.333, 13.191], [8.362, 2.306, 6.531], [10.49, 10.403, 9.564], [4.749, 7.971, 5.122], [0.517, 7.113, 5.661], [4.431, 6.442, 5.507], [8.554, 6.924, 9.225], [0.293, 8.938, 7.659], [0.108, 2.468, 10.401], [5.069, 9.499, 5.581], [1.455, 7.768, 16.661], [3.587, 7.536, 19.583], [6.359, 2.39, 20.874], [3.694, 9.083, 23.179], [4.811, 7.335, 23.468], [6.176, 0.332, 24.94], [0.146, 5.418, 16.643], [3.692, 5.588, 23.179], [4.809, 0.334, 23.465], [5.099, 9.062, 19.384], [9.884, 5.976, 11.662], [7.475, 9.077, 24.568], [3.694, 2.086, 23.177], [10.113, 7.314, 21.326], [8.944, 5.581, 23.18], [6.22, 2.078, 22.982], [8.619, 0.328, 24.99], [6.992, 6.275, 16.315], [0.039, 6.844, 17.901], [2.226, 9.082, 24.572], [9.116, 5.553, 20.785], [3.37, 3.836, 24.992], [8.364, 5.768, 18.648], [4.926, 3.779, 21.381], [8.619, 3.826, 24.989], [4.809, 3.836, 23.465], [8.624, 7.33, 24.996], [7.471, 2.077, 24.566], [4.053, 0.288, 19.53], [7.426, 7.0, 20.945], [8.152, 1.641, 20.444], [2.223, 2.084, 24.567], [1.409, 4.067, 16.042], [0.927, 3.834, 24.941], [8.946, 9.077, 23.179], [0.79, 8.849, 20.716], [3.786, 5.511, 19.83], [10.063, 7.329, 23.471], [10.059, 3.829, 23.466], [0.974, 9.073, 22.988], [7.474, 5.578, 24.568], [1.569, 7.426, 19.352], [6.45, 8.825, 20.884], [3.375, 7.336, 24.998], [0.865, 3.387, 19.749], [0.109, 5.288, 19.321], [3.968, 0.136, 17.528], [4.853, 7.381, 21.321], [6.222, 9.076, 22.984], [6.182, 7.33, 24.942], [4.983, 9.912, 16.02], [10.28, 9.393, 19.03], [6.177, 3.832, 24.94], [2.223, 5.584, 24.571], [2.655, 2.519, 20.044], [0.97, 2.078, 22.984], [7.53, 4.281, 21.084], [3.916, 3.7, 18.993], [6.222, 5.579, 22.983], [2.122, 3.858, 17.945], [0.972, 5.578, 22.986], [10.196, 3.879, 21.326], [10.207, 0.12, 21.225], [3.37, 0.335, 24.99], [8.943, 2.077, 23.176], [2.972, 6.004, 15.792], [0.932, 7.329, 24.947], [0.928, 0.334, 24.941], [5.373, 0.38, 21.235], [5.868, 5.564, 20.86], [8.364, 0.956, 17.849], [10.06, 0.328, 23.466], [2.714, 9.449, 20.364], [9.837, 2.013, 14.647], [2.908, 7.516, 16.347], [5.172, 5.346, 14.562], [6.267, 1.182, 16.109], [5.127, 1.987, 19.245], [6.799, 5.307, 17.917], [10.433, 1.827, 19.044], [3.795, 7.513, 17.586], [7.871, 9.701, 19.858], [0.816, 6.064, 12.858], [7.965, 7.368, 14.408], [3.319, 3.695, 15.331], [4.927, 0.092, 14.193], [6.69, 8.743, 16.135], [5.906, 6.573, 18.826], [7.824, 1.897, 16.438], [7.42, 3.539, 17.148], [8.662, 3.029, 15.009], [10.336, 1.939, 13.276], [3.553, 8.497, 15.387], [0.465, 2.379, 15.686], [9.27, 0.437, 19.62], [6.061, 4.159, 19.196], [4.251, 4.882, 15.587], [0.845, 4.762, 14.04], [9.076, 0.792, 15.326], [7.698, 7.612, 15.92], [4.822, 4.679, 17.043], [8.962, 7.763, 16.73]]}, "structure_after_r2SCAN": {"cell_angstrom": [10.5, 10.5, 30.0], "elements": "Si O O Si O O Si O O O O O O O O O O O Si Si O Si O O O O Si Si O O Si O O Si Si O Si O Si Si O O O O Si Si O O O O O O O Si Si O O O Si Si Si O O Si O O O Si O O O Si O Hf Hf O Hf O O O Hf O O Hf O O O O O O Hf Hf Hf O O O O Hf O Hf Hf O O Hf Hf O O Hf O Hf Hf O Hf O Hf O Hf O O O O O Hf O O Hf O O O Hf O O O O O O O O O O O Hf O Hf O P P O O O W O O O W O O O O O W O O O O O W O P O O P O O", "tags": "110110010111001001101111011001000100010100000111100100100011011010001010111222122112212221121211222211121221122221121111221122121121211221221112111111111111111111111111111111", "positions_angstrom": [[2.959, 9.966, 10.715], [3.231, 6.526, 9.602], [6.627, 9.704, 5.145], [7.744, 10.083, 11.302], [6.921, 6.443, 11.933], [6.718, 4.893, 7.339], [4.509, 2.993, 8.052], [5.898, 2.893, 8.857], [7.6, 8.615, 7.437], [8.86, 0.722, 11.349], [4.784, 5.17, 10.994], [8.208, 8.776, 12.202], [5.556, 5.339, 5.002], [1.045, 4.351, 5.662], [4.246, 10.171, 9.712], [8.348, 3.036, 8.002], [1.243, 9.675, 5.276], [7.218, 4.778, 9.947], [9.79, 6.266, 10.006], [0.204, 8.68, 6.052], [2.203, 8.92, 9.751], [5.126, 9.775, 12.783], [1.853, 0.569, 11.125], [0.416, 7.37, 9.825], [4.457, 6.346, 7.121], [6.289, 0.04, 11.938], [3.179, 5.396, 10.762], [7.862, 9.688, 6.222], [9.864, 2.401, 5.965], [10.142, 4.828, 9.384], [4.021, 10.445, 8.162], [7.293, 3.114, 5.554], [2.915, 6.08, 5.029], [0.708, 3.594, 9.558], [3.371, 5.82, 8.184], [4.822, 3.277, 6.472], [7.117, 3.914, 8.583], [7.439, 9.451, 9.832], [1.555, 5.878, 5.918], [6.206, 5.902, 10.584], [3.652, 4.265, 8.602], [3.831, 10.454, 5.041], [1.917, 5.953, 7.499], [3.85, 1.557, 8.251], [6.113, 4.17, 6.0], [0.097, 0.827, 11.053], [6.092, 7.166, 9.509], [0.704, 7.163, 13.848], [3.777, 9.4, 11.992], [1.891, 1.73, 5.894], [5.171, 9.845, 7.18], [1.966, 4.279, 10.464], [8.015, 0.734, 6.71], [0.844, 2.901, 6.399], [7.262, 7.677, 12.898], [9.223, 9.119, 5.544], [2.683, 10.059, 7.326], [0.941, 3.118, 8.012], [0.691, 8.856, 9.239], [7.377, 8.092, 8.975], [2.395, 0.167, 5.839], [2.538, 6.121, 12.095], [5.883, 8.408, 13.37], [8.362, 2.306, 6.531], [10.407, 10.061, 9.949], [4.749, 7.971, 5.122], [0.517, 7.113, 5.661], [4.431, 6.442, 5.507], [8.547, 7.003, 9.317], [0.293, 8.938, 7.659], [0.149, 2.346, 10.399], [5.069, 9.499, 5.581], [1.667, 7.218, 16.455], [3.837, 6.879, 19.28], [6.625, 1.697, 20.547], [3.945, 8.387, 22.837], [5.063, 6.639, 23.126], [6.428, -0.364, 24.598], [0.46, 4.842, 16.374], [3.944, 4.893, 22.838], [5.06, -0.362, 23.123], [5.331, 8.401, 19.079], [9.855, 5.961, 11.651], [7.726, 8.382, 24.227], [3.945, 1.39, 22.836], [10.354, 6.633, 20.984], [9.196, 4.885, 22.838], [6.472, 1.382, 22.64], [8.87, -0.368, 24.649], [7.288, 5.728, 15.976], [0.257, 6.25, 17.648], [2.478, 8.386, 24.231], [9.367, 4.862, 20.45], [3.621, 3.14, 24.65], [8.623, 5.077, 18.303], [5.194, 3.093, 21.024], [8.87, 3.13, 24.648], [5.06, 3.141, 23.124], [8.875, 6.634, 24.655], [7.723, 1.381, 24.224], [4.314, -0.38, 19.238], [7.677, 6.305, 20.6], [8.418, 0.978, 20.042], [2.475, 1.388, 24.226], [1.714, 3.538, 15.663], [1.179, 3.138, 24.6], [9.197, 8.382, 22.837], [1.039, 8.177, 20.414], [4.088, 4.842, 19.443], [10.314, 6.634, 23.129], [10.31, 3.133, 23.124], [1.226, 8.377, 22.647], [7.726, 4.883, 24.227], [1.828, 6.743, 19.091], [6.718, 8.136, 20.544], [3.627, 6.64, 24.657], [1.129, 2.729, 19.415], [0.365, 4.627, 19.008], [4.167, -0.45, 17.225], [5.109, 6.691, 20.986], [6.474, 8.38, 22.643], [6.433, 6.634, 24.6], [5.145, 9.353, 15.72], [10.531, 8.692, 18.698], [6.429, 3.137, 24.598], [2.475, 4.889, 24.23], [2.922, 1.893, 19.711], [1.222, 1.382, 22.642], [7.77, 3.584, 20.707], [4.185, 3.028, 18.613], [6.473, 4.884, 22.642], [2.393, 3.181, 17.551], [1.223, 4.882, 22.644], [10.44, 3.179, 20.978], [10.442, -0.56, 20.888], [3.621, -0.36, 24.648], [9.195, 1.381, 22.834], [3.146, 5.435, 15.543], [1.184, 6.633, 24.605], [1.18, -0.362, 24.599], [5.631, -0.298, 20.91], [6.126, 4.875, 20.512], [8.706, 0.3, 17.46], [10.311, -0.368, 23.125], [2.944, 8.808, 20.046], [10.212, 1.294, 14.222], [3.099, 6.953, 16.089], [5.348, 5.053, 14.226], [6.698, 0.443, 15.642], [5.387, 1.321, 18.923], [7.053, 4.684, 17.542], [10.745, 1.127, 18.727], [4.03, 6.926, 17.293], [8.121, 9.037, 19.518], [0.844, 5.864, 12.783], [8.111, 7.17, 14.215], [3.602, 3.215, 14.866], [4.659, -0.062, 14.17], [6.841, 8.167, 16.121], [6.201, 5.956, 18.443], [8.202, 1.232, 16.027], [7.75, 2.858, 16.682], [9.018, 2.266, 14.471], [10.695, 1.08, 12.82], [3.719, 7.923, 15.115], [0.888, 1.822, 15.067], [9.54, -0.245, 19.269], [6.326, 3.503, 18.774], [4.494, 4.405, 15.212], [0.988, 4.394, 13.752], [9.588, 0.101, 14.996], [7.897, 7.137, 15.749], [5.108, 4.1, 16.628], [9.183, 7.225, 16.533]]}, "run_times": ["melt and quench of 2 cells with the learned potential PET-MAD, 64 runs (174 atoms): 2,220 to 6,675 s each on 4 vCPUs (AMD EPYC, Intel Xeon).", "r²SCAN relaxation, 128 runs (174 atoms): 137 to 687 s each on 16 vCPUs (AMD EPYC, Intel Xeon).", "HSE06 single point, 4 runs (174 atoms): 412 to 804 s each on 16 vCPUs (AMD EPYC, Intel Xeon)."]}